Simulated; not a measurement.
{"formula": "NaEuP2S6", "space_group": "P-1", "property": "Mössbauer parameters", "of": {"nucleus": "151Eu"}, "method": {"name": "r²SCAN", "program": "dft", "known_error": "In our tests its isomer shifts missed 26 measured ones by 1.3 mm/s on average, of a range of 14."}, "notes": ["The parameters are for atoms at rest. Velocities are for the γ ray of 21.54 keV. The coupling is eQVzz, for the ground level's tabulated quadrupole moment Q of +903 mb (Stone, IAEA, INDC(NDS)-0833, 2021).", "The isomer shift is against EuF₃, from the density at the nucleus by a straight line that is fitted to the measured shifts of 26 sites. It spreads the shifts of Eu(II) about half as widely again as they are measured. For Eu(III) it has held only in oxides and a fluoride. Beside Cl and Br, r²SCAN left that ion partly divalent, and its shift 4 mm/s too low. We haven't compared this nucleus's calculated couplings with measured ones.", "Spin–orbit coupling is left out, which can move the gradients at and beside Eu. In our tests it moved some heavy elements' by next to nothing, and Bi's in Bi₂Se₃ by over half.", "The gradients are those of the magnetic state, whose order, uneven filling of the orbitals or slight distortion can give a site a gradient or an asymmetry that the structure's symmetry forbids.", "In a metal, Eu that is really trivalent or of intermediate valence can come out too nearly divalent, with a shift that is several mm/s too low.", "The remaining notes are on the crystal's structure and ground state.", "r²SCAN can make the volume of a compound of divalent Eu 5% too small.", "r²SCAN can choose the wrong magnetic order in a metal."], "caution": "The crystal's structure or ground state is in some doubt; see the notes after the results.", "structure": {"cell": {"a": 7.038, "b": 7.313, "c": 9.228, "alpha": 87.45, "beta": 87.35, "gamma": 88.48}, "sites": [["Na", "2i", 0.0278, 0.1019, 0.211], ["Eu", "2i", 0.4862, 0.6168, 0.2496], ["P", "2i", 0.145, 0.5385, 0.5339], ["P", "2i", 0.4359, 0.8914, 0.9363], ["S", "2i", 0.1299, 0.5375, 0.7522], ["S", "2i", 0.1949, 0.7843, 0.435], ["S", "2i", 0.2084, 0.8012, 0.0595], ["S", "2i", 0.3255, 0.3394, 0.4592], ["S", "2i", 0.3567, 0.3081, 0.0647], ["S", "2i", 0.3725, 0.0088, 0.7431]], "relaxed_in": "r²SCAN", "starting_structure": "a guess, made by putting other elements into another crystal's structure, and relaxing or resizing it with learned potentials"}, "values": {"sites": {"Eu": {"isomer_shift_mm_per_s": -4.8, "quadrupole_coupling_mm_per_s": null}}}, "ground_state": {"method": "r²SCAN", "program": "dft", "energy_above_hull_meV_per_atom": 17, "magnetic_order": "ferromagnetic"}, "notes_on_the_results": {"notes": ["At Eu the calculation gives a quadrupole coupling eQVzz of −4.95 mm/s, from Vzz = −3.94 at 34° to its shortest bond (to S) and η = 0.38, with Vzz in 10²¹ V/m².", "No quadrupole coupling is given as a value, since the f shell isn't half full, and this calculation can't be relied on for which of its orbitals are filled.", "No hyperfine field is given, since in our tests at Eu and Gd its contact part was 3 to 8 times the whole measured field.", "The remaining notes are on the crystal's structure and ground state.", "r²SCAN puts europium's filled 4f states too high, which often closes a gap, and then makes its magnetic order unreliable. In that functional the crystal's electrons nearly fill whole bands, so the real one may well be a semiconductor."]}, "run_times": {"this_property": ["r²SCAN single point with electric field gradients, 2 runs (20 atoms, spin-polarised): 4.8 min (192 k-points) and 6.0 min (420 k-points) on 16 vCPUs."]}}